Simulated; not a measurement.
{"material": "amorphous Zr₅₉Y₃₁Ta₁₀ oxide", "nominal_atomic_percent": {"O": 65.46, "Ta": 3.45, "Y": 10.71, "Zr": 20.38}, "how_its_cells_were_made": "The learned potential PET-MAD-S 1.6 cooled 6 melts of about 99 atoms (starting temperature 3900 to 4400 K) at 90 to 290 K/ps, with its pressure corrected to DFT's, to 45% of their starting temperature, and then to 300 K in a few ps. VASP, in r²SCAN+rVV10 without spin, then relaxed each glass's atoms and volume at 0 K. Springs kept the hot anions from pairing. So fast a quench leaves more disorder than a real glass has, and the composition may really crystallise or unmix.", "cell": "Number 5 of 6. One cell's values scatter about the glass's.", "atoms_in_the_cell": {"O": 64, "Ta": 3, "Y": 11, "Zr": 20}, "structure": {"method": "A learned potential's quench, last relaxed in r²SCAN+rVV10 by our DFT code.", "cubic_cell_side_angstrom": 10.779, "positions_angstrom": {"O": [[4.35, 0.34, 9.32], [4.06, 0.38, 3.27], [9.54, 10.31, 1.91], [3.76, 6.97, 10.28], [2.26, 4.56, 2.07], [3.16, 7.41, 4.92], [5.12, 5.6, 4.48], [1.31, 5.61, 4.52], [6.89, 0.26, 2.09], [6.96, 5.47, 6.28], [7.15, 10.5, 9.59], [6.1, 1.37, 7.5], [8.75, 10.33, 4.64], [0.61, 7.1, 1.75], [8.2, 7.6, 5.02], [5.42, 1.92, 4.83], [4.68, 3.81, 7.33], [3.26, 3.69, 5.04], [8.07, 1.99, 10.36], [8.89, 7.05, 2.55], [8.39, 4.93, 0.48], [1.61, 9.81, 2.38], [2.33, 10.07, 5.02], [2.71, 4.6, 10.19], [5.85, 7.97, 3.26], [2.61, 9.19, 7.78], [0.06, 1.43, 9.01], [1.46, 7.73, 10.07], [5.31, 6.91, 7.44], [5.41, 4.9, 0.69], [9.55, 7.4, 10.57], [5.79, 9.2, 5.68], [1.9, 10.38, 10.54], [0.04, 4.11, 8.15], [3.48, 6.86, 2.21], [8.9, 2.17, 7.25], [3.64, 0.97, 6.76], [2.03, 5.96, 7.42], [4.49, 3.43, 2.73], [4.08, 9.5, 1.07], [9.91, 1.96, 3.2], [5.27, 8.86, 9.67], [4.62, 1.42, 1.01], [1.3, 1.9, 5.75], [10.25, 4.82, 2.68], [6.84, 6.71, 9.98], [8.92, 5.97, 7.92], [1.78, 1.59, 3.13], [8.15, 10.45, 7.24], [0.1, 10.2, 6.36], [2.49, 2.52, 8.5], [7.15, 4.33, 8.65], [0.34, 5.12, 10.76], [5.05, 2.96, 9.86], [9.63, 9.86, 9.7], [7.5, 3.29, 5.36], [6.99, 8.8, 0.88], [0.07, 8.26, 4.57], [2.08, 2.33, 0.68], [10.73, 7.79, 7.09], [9.95, 4.89, 5.57], [7.66, 8.17, 7.89], [7.19, 2.82, 1.88], [10.36, 2.54, 0.71]], "Ta": [[9.73, 5.98, 1.16], [7.03, 6.27, 8.16], [4.47, 2.0, 8.27]], "Y": [[0.22, 9.13, 0.64], [0.14, 6.37, 8.69], [5.44, 7.13, 0.96], [1.28, 4.11, 6.23], [7.88, 9.05, 2.99], [0.23, 10.75, 4.06], [3.79, 5.56, 8.48], [3.66, 8.94, 3.43], [7.58, 1.16, 5.74], [5.82, 9.85, 7.74], [1.53, 0.57, 7.56]], "Zr": [[8.01, 8.61, 9.91], [10.18, 6.37, 4.17], [3.15, 1.49, 4.86], [5.71, 10.49, 0.25], [0.89, 3.12, 9.74], [3.17, 5.48, 3.78], [8.67, 4.13, 6.89], [6.95, 3.74, 10.62], [0.63, 3.1, 2.28], [2.14, 6.25, 0.68], [6.13, 7.3, 5.23], [2.69, 0.47, 1.48], [9.23, 8.97, 6.29], [3.17, 8.97, 9.73], [1.7, 8.37, 6.06], [5.56, 3.94, 5.52], [8.87, 0.84, 8.84], [3.87, 3.5, 0.79], [8.77, 1.46, 1.61], [5.65, 1.81, 2.8]]}}, "density": {"method": "The volume that VASP's r²SCAN+rVV10 gave after the learned potential's quench.", "known_error": "It was 4% from the measured density (root mean square) in 45 oxide glasses and dense films.", "g_per_cm3": 5.79}, "thermal_conductivity": {"method": "Calculated by the harmonic theory of Allen and Feldman, in r²SCAN+rVV10 without spin, by our plane-wave PAW DFT code. That relaxed the cell's atoms again at its volume, to 0.003 eV/Å, and found its force constants by perturbation theory, at 500 eV and Γ. They were interpolated to 4×4×4 wavevectors, with the long-ranged forces of the Born charges. A mode's diffusivity sums its couplings to the others by the heat flux, and we gave that sum's delta function a Gaussian's standard deviation of 1.1 meV, which is four spacings of the lower half of the modes. The modes have Bose–Einstein statistics, and the structure is frozen at every temperature. Anharmonicity, the long free paths of sound waves, any electrons' heat and a film's interfaces are left out.", "known_error": "It usually reads low, and it failed its check on films. For about 55 bulk oxide glasses at room temperature, it gave a median 0.8 of the measured value, and 0.65 to 1.1 for eight in ten. About a quarter of those were measured as diffusivities, which we multiplied by our own heat capacities. For 19 oxide and nitride films the median was 0.8 too, but that range was 0.5 to 1.6, and it predicted the changes between one laboratory's films no better than assuming none. In–Zn and In–Ga–Zn oxides read 0.45 to 0.75, and no oxide of Hf or Zr could be checked. Other temperatures are nearly unchecked, and the cold values can be much lower still, as Si₃N₄'s was at 100 K.", "cautions": ["Some of these results are doubtful; see the notes after them."], "at_300_k_w_per_m_k": 0.946, "along_x_y_and_z_at_300_k_w_per_m_k": [0.956, 0.992, 0.89], "by_temperature_w_per_m_k": {"100 K": 0.457, "150 K": 0.653, "200 K": 0.789, "250 K": 0.882, "300 K": 0.946, "400 K": 1.02, "500 K": 1.06, "600 K": 1.09}, "notes_on_the_results": {"cautions": ["In this cell, the Bragg reflections are near or over our limit for a glass, so there may be some crystalline order."]}}, "dielectric_response": {"method": "Perturbation theory in r²SCAN+rVV10 by our DFT code, on a shifted 2×2×2 mesh, with the ions' part from the harmonic modes at Γ. One soft mode can dominate that part in a cell.", "known_error": "These weren't themselves checked against measurements. In 356 oxide cells both constants were a median 2% above those of a method in VASP, whose static constant erred by about 25% against measured oxides. That one was 1.6 to 1.8 times too high for five of nine films with much La or Zr, and only 0.4 to 0.6 of the four highest measured constants, those of Nb₂O₅, SrTa₂O₆, LaLuO₃ and a bismuth borate.", "electronic_dielectric_constant": 4.51, "static_dielectric_constant": 21.6, "mean_born_charges_e": {"O": -2.54, "Ta": 6.19, "Y": 3.88, "Zr": 5.06}}, "notes_on_the_results": {"remarks": ["2 of the 6 melts showed Bragg peaks at first, and ended amorphous only when cooled again, faster."]}, "run_times": ["r²SCAN+rVV10 relaxation, perturbation theory with a field and Allen–Feldman sums in our DFT code (98 atoms): 474 s on 16 vCPUs (AMD EPYC)."]}